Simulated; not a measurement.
{"formula": "Li2V3SbO8", "space_group": "R-3m", "property": "band gap", "method": {"name": "HSE06, without phonons or spin–orbit coupling, but for the values that name the coupling", "program": "dft", "known_error": "In our tests on seven magnetic oxides of Ti or V, HSE06's gap was 0.9 to 2.2 eV wider than the measured one."}, "notes": ["Whether the gap is direct is judged in the zone of the magnetic cell, which is twice as large as the crystal's primitive cell and folds its bands.", "Excitations within a partly filled d shell can absorb light far below this gap.", "That is with the moments along c, and is only an estimate, since a magnet's band edges may be other states in the two methods.", "The remaining notes are on the crystal's structure and ground state.", "r²SCAN+U can choose the wrong magnetic order, or give one to a crystal that really has none."], "caution": "The crystal's structure or ground state is in some doubt; see the notes after the results.", "values": {"band_gap_eV": 3.0, "gap_type": "indirect, but nearly direct", "least_direct_gap_eV": 3.01, "band_gap_with_spin_orbit_eV": 3.0, "sizes_of_the_largest_moments_within_atomic_spheres_μB": {"V": 1.53}}, "structure": {"cell": {"a": 5.918, "c": 15.035}, "sites": [["Li", "6c", 0, 0, 0.3694], ["V", "9d", 0.5, 0, 0.5], ["Sb", "3a", 0, 0, 0], ["O", "6c", 0, 0, 0.2342], ["O", "18h", 0.1514, 0.8486, 0.0842]], "relaxed_in": "r²SCAN+U (U = 1 eV on V)", "starting_structure": "a calculated one from the Materials Project"}, "ground_state": {"method": "r²SCAN+U", "program": "dft", "energy_above_hull_meV_per_atom": 10, "band_gap_eV": 1.41, "band_gap_with_spin_orbit_eV": 1.41, "magnetic_order": "antiferromagnetic"}, "notes_on_the_results": {"notes": ["Spin–orbit coupling doesn't change the gap in r²SCAN+U on this structure, and so is taken not to change HSE06's.", "The remaining notes are on the crystal's structure and ground state.", "The crystal's relaxation began in space group P2/c with 28 atoms in the primitive cell, and ended within 0.03 Å of the higher symmetry of space group R-3m.", "Another structure of this formula, one from the Materials Project in space group P31c, lies 10 meV per atom below the crystal."]}, "run_times": {"this_property": ["HSE06 single point with band energies (28 atoms, 36 k-points, bands at 4 k-points, spin-polarised): 96 s on 16 vCPUs (Intel Xeon)."]}}